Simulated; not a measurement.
{"formula": "LiInP2Se6", "space_group": "C2", "property": "electric field gradients and quadrupole couplings", "method": {"name": "r²SCAN+rVV10", "program": "dft", "known_error": "In our tests on 74 crystals, 83 quadrupole couplings of various elements lay typically 10% from the measured ones, and within 25% four times in five, though small ones can be far off."}, "notes": ["The gradients are for atoms at rest. Vzz is the tensor's principal value of largest size. A coupling is the size of eQVzz/h, for the isotope's tabulated quadrupole moment Q (Stone, IAEA, INDC(NDS)-0833, 2021). A site's number counts its element's sites in the structure's order.", "Spin–orbit coupling is left out, which can move the gradients at and beside In. In our tests it moved some heavy elements' by next to nothing, and Bi's in Bi₂Se₃ by over half.", "The remaining notes are on the crystal's structure and ground state.", "The gap in r²SCAN+rVV10 is typically 20 to 30% too narrow, by our tests."], "structure": {"cell": {"a": 6.411, "b": 11.112, "c": 7.135, "beta": 106.91}, "sites": [["Li", "2a", 0, 0, 0], ["In", "2a", 0, 0.6656, 0], ["P", "4c", 0.053, 0.3325, 0.164], ["Se", "4c", 0.2447, 0.1682, 0.2545], ["Se", "4c", 0.2473, 0.496, 0.255], ["Se", "4c", 0.2534, 0.8338, 0.2529]], "relaxed_in": "r²SCAN+rVV10", "starting_structure": "a calculated one, made by putting other elements into a structure from the Materials Project or the Crystallography Open Database and relaxing it with the learned potential PET-OMat"}, "values": {"sites": {"Li": {"Vzz_1e21_V_per_m2": -0.025, "asymmetry": 0.22, "isotope": "7Li", "quadrupole_coupling_size_MHz": 0.024, "highest_NQR_line_MHz": 0.012}, "In": {"Vzz_1e21_V_per_m2": -1.43, "asymmetry": 0.05, "Vzz_axis": "at 51° to its shortest bond (to Se)", "isotope": "115In", "quadrupole_coupling_size_MHz": 26.8, "highest_NQR_line_MHz": 4.46}, "P": {"Vzz_1e21_V_per_m2": -0.058, "asymmetry": 0.36}, "Se1": {"Vzz_1e21_V_per_m2": 44.5, "asymmetry": 0.55}, "Se2": {"Vzz_1e21_V_per_m2": 44.3, "asymmetry": 0.55}, "Se3": {"Vzz_1e21_V_per_m2": 44.3, "asymmetry": 0.54}}}, "ground_state": {"method": "r²SCAN+rVV10", "program": "dft", "energy_above_hull_meV_per_atom": 0, "magnetic_order": "none"}, "notes_on_the_results": {"notes": ["By Löwdin's projections, In's p orbital along the axis of Vzz holds 0.55 electrons, and the two across it 0.56 each on average. These counts move charge from anions to cations, so they compare only between sites with like neighbours, and to about 0.03 electron. In our tests an imbalance of under 0.2 electron followed the gradient poorly."]}, "run_times": {"this_property": ["r²SCAN+rVV10 single point with electric field gradients (10 atoms, 160 k-points): 18 s on 16 vCPUs (Intel Xeon).", "r²SCAN+rVV10 single point (10 atoms, 160 k-points): 9 s on 16 vCPUs (AMD EPYC).", "Together these used 7.2 vCPU-minutes."]}}